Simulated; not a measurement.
{"formula": "Y3Au2Si3", "space_group": "Cmcm", "property": "orbital make-up of the electronic states", "method": {"name": "r²SCAN, with Löwdin's projections of the states", "program": "our DFT code", "known_error": "In our tests on 61 crystals, our DFT code and VASP agreed within 0.05 eV on a centre and 1 point on a share nine times in ten, but another choice of orbitals often changes a share by 10 to 60% of itself, and typically moves a centre by 0.1 eV, or by 0.3 for an early metal's d and 0.7 for a metal's p."}, "notes": ["Our DFT code projects the states on free atoms' orbitals, made orthogonal by Löwdin's method, and our own script averages over energy, so counts and shares are approximate.", "A shell's centre is the mean energy of the middle 80% of its filled states, over all its element's atoms, and its marks are the means around their 10% and 90% points. Its count includes its share of the bonds, so a formally empty shell has one too.", "Energies are from the Fermi level, and states are counted down to −12 eV, or −17 for Y 4d and Si 3p. A shell may have gaps between its marks, so its centre is a mean and needn't be a level. Weight in a distant band can pull a mark far out, and the centre too.", "Densities of states are of both spins, and are converged to about 5%, except beside narrow peaks and in dips. Those at the Fermi level are averaged over about 0.1 eV, so beside a steep edge they take in its tail.", "The rest of the states lies in shells that aren't named, such as most elements' outer s, or in no orbital, as between the atoms. Most metals' empty p shells aren't projected on, so their neighbours' counts and shares take in part of that weight.", "The d shell of Y is wide enough to take in part of the neighbours' states, so its weight in the filled states and at the Fermi level can be too high.", "These states are calculated without spin–orbit coupling, which would split Au 5d.", "The remaining notes are on the crystal's structure and ground state.", "r²SCAN can give a metal moments that are too large, or that the real one lacks, and can choose the wrong order."], "caution": "The crystal's structure or ground state is in some doubt; see the notes after the results.", "structure": {"cell": {"a": 4.272, "b": 10.645, "c": 14.199}, "sites": [["Y", "4c", 0, 0.1312, 0.25], ["Y", "8f", 0, 0.416, 0.1152], ["Au", "8f", 0, 0.2931, 0.5948], ["Si", "4c", 0, 0.8413, 0.25], ["Si", "8f", 0, 0.1006, 0.0398]], "relaxed_in": "r²SCAN", "starting_structure": "a calculated one from the Alexandria database"}, "values": {"filled_shells": {"Y 4d": {"electrons_per_atom": 2.2, "centre_eV": -2.63, "lower_mark_eV": -7.5, "upper_mark_eV": -0.3}, "Au 5d": {"electrons_per_atom": 9.5, "centre_eV": -5.76, "lower_mark_eV": -6.8, "upper_mark_eV": -4.1}, "Si 3p": {"electrons_per_atom": 3.1, "centre_eV": -3.3, "lower_mark_eV": -6.8, "upper_mark_eV": -1.1}}, "states_at_the_fermi_level_per_eV_per_atom": 0.38, "mean_states_per_eV_per_atom_in_ranges_from_the_fermi_level": {"−1.5 to 0 eV": 0.39, "−0.3 to 0 eV": 0.38, "0 to 0.3 eV": 0.4, "0 to 1.5 eV": 0.43}, "shares_at_the_fermi_level_percent": {"Y 4d": 62, "Si 3p": 21, "Au 5d": 5, "the rest": 12}, "states_at_the_fermi_level_per_eV_per_atom_of_its_element": {"Y 4d": 0.62, "Au 5d": 0.083, "Si 3p": 0.21}}, "ground_state": {"method": "r²SCAN", "program": "our DFT code", "energy_above_hull_meV_per_atom": 52, "magnetic_order": "ferromagnetic", "kind_of_order_is_decided_in_this_method": false}, "notes_on_the_results": {"notes": ["Within 1.5 eV of the Fermi level the density of states, per eV and atom and averaged over about 0.1 eV, is highest (0.54) at the lower end of that range. Within 1.5 eV of the Fermi level it is lowest (0.29) at −0.70 eV.", "The remaining notes are on the crystal's structure and ground state.", "The magnetic order is undecided, since the lowest states are too close to rank with confidence."]}, "run_times": {"this_property": ["Our DFT code, r²SCAN single point with density of states (16 atoms, 243 k-points, 1,445-point k-mesh for the density of states, spin-polarised): 1.9 min on 16 vCPUs (AMD EPYC)."]}}